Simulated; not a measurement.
{"formula": "TiFe14Ge", "space_group": "Cmmm", "property": "electric field gradients and quadrupole couplings", "method": {"name": "r²SCAN", "program": "dft", "known_error": "In our tests on 74 crystals, none a known magnet or with a U, 83 quadrupole couplings lay typically 10% from the measured ones, but small ones can be far off, and in four salts with nearly degenerate d orbitals Fe's Mössbauer splittings were mostly 1.6 to 3 times too large."}, "notes": ["The gradients are for atoms at rest. Vzz is the tensor's principal value of largest size. A coupling is the size of eQVzz/h, for the isotope's tabulated quadrupole moment Q (Stone, IAEA, INDC(NDS)-0833, 2021). A site's number counts its element's sites in the structure's order.", "The gradients are those of the magnetic state, whose order, uneven filling of the orbitals or slight distortion can give a site a gradient or an asymmetry that the structure's symmetry forbids. Where it makes a site's atoms differ, the largest is given. An NQR line leaves out the hyperfine field of that order, which would split it.", "The remaining notes are on the crystal's structure and ground state.", "r²SCAN puts the magnetic metals Cr, Fe and Co too low in energy beside many of their compounds, so one that has been made can seem unstable, most of all where that element is among its competing phases.", "r²SCAN can give a metal moments that are too large, or that the real one lacks, and can choose the wrong order."], "caution": "Some of these results are doubtful; see the notes after them.", "structure": {"cell": {"a": 5.793, "b": 8.152, "c": 8.151}, "sites": [["Ti", "2a", 0, 0, 0], ["Fe", "2c", 0.5, 0, 0.5], ["Fe", "2d", 0, 0, 0.5], ["Fe", "4e", 0.25, 0.25, 0], ["Fe", "4f", 0.25, 0.25, 0.5], ["Fe", "8n", 0, 0.2513, 0.2507], ["Fe", "8o", 0.2488, 0, 0.2576], ["Ge", "2b", 0.5, 0, 0]], "relaxed_in": "r²SCAN", "starting_structure": "a calculated one from the Alexandria database"}, "values": {"sites": {"Ti": {"Vzz_1e21_V_per_m2": 3.82, "asymmetry": 0.29, "Vzz_axis": "along a", "isotope": "49Ti", "quadrupole_coupling_size_MHz": 22.8, "highest_NQR_line_MHz": 4.84}, "Fe1": {"Vzz_1e21_V_per_m2": 0.06, "asymmetry": 0.56}, "Fe2": {"Vzz_1e21_V_per_m2": 0.83, "asymmetry": 0.22}, "Fe3": {"Vzz_1e21_V_per_m2": 5.33, "asymmetry": 0.87}, "Fe4": {"Vzz_1e21_V_per_m2": 0.37, "asymmetry": 0.38}, "Fe5": {"Vzz_1e21_V_per_m2": 2.92, "asymmetry": 0.16}, "Fe6": {"Vzz_1e21_V_per_m2": 2.77, "asymmetry": 0.51}, "Ge": {"Vzz_1e21_V_per_m2": -3.48, "asymmetry": 0.94, "isotope": "73Ge", "quadrupole_coupling_size_MHz": 16.5, "highest_NQR_line_MHz": 2.54}}}, "ground_state": {"method": "r²SCAN", "program": "dft", "energy_above_hull_meV_per_atom": 31, "magnetic_order": "ferrimagnetic"}, "notes_on_the_results": {"notes": ["At Fe1, Fe2, Fe3, Fe4, Fe5, Fe6 and Ge, a coarser mesh of k-points may change the gradient by up to a quarter, or by 0.04 × 10²¹ V/m² where it is small.", "Where the asymmetry is near 1, Vzz's sign and axis say little."]}, "run_times": {"this_property": ["r²SCAN single point with electric field gradients, 2 runs (16 atoms, spin-polarised): 52 s (500 k-points) and 2.6 min (968 k-points) on 16 vCPUs (Intel Xeon)."]}}